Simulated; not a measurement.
{"step": "CoH(PF3)3* → Co(PF3)3* + H*", "face": "CoAl(110)", "about": "Part of a network of reactions for the thermal atomic layer deposition of CoAl on itself. The slab was cut from the crystal at rev-vdW-DF2's lattice (a = 2.839 Å), and is 6.2 Å thick, with its lowest 50% of atoms held and Al and Co outermost. It's the face that NiAl and RhAl have lowest in rev-vdW-DF2, and its surface energy is 5% above that of CoAl's own lowest, (210), at the middle of the film's range of chemical potentials. In rev-vdW-DF2's tests of this slab with Cl, CO and an adatom, a finer k-mesh than the energies' moved an energy of adsorption by up to 0.02 eV (0.8%), a wider cell (where the site was the same) by 0.006 eV (0.3%), and more held layers by 0.04 eV (1.9%), where the percentages are of those energies' mean size. The clean slab has no moment in rev-vdW-DF2, but r²SCAN+rVV10 has a magnetic state that is 41 meV an atom lower, which isn't used.", "method": "Plane-wave PAW DFT in our DFT code. rev-vdW-DF2 made the structures and vibrations, from starts that learned potentials proposed, and r²SCAN+rVV10, optB88-vdW and RPBE are single points on those structures. optB88-vdW is close kin to rev-vdW-DF2, so their agreement shows little, and RPBE has no dispersion, so it binds large fragments too weakly. A star marks what is adsorbed. Each fragment is alone in its cell on a clean face, where a film that grows is crowded and rough. Energies are electronic, with no zero-point energy unless they say so. The slab is Al56Co56, with its lowest 56 atoms held, in a cell of 1.60 nm² by 25 Å, with a dipole correction. Its k-mesh is 2×2 shifted for structures and 2×2 shifted for energies, which are extrapolated from a Gaussian smearing of 0.2 eV. Each energy had a search for lower electronic states. rev-vdW-DF2's also tested for a magnet, and the other methods have spin only where it found one. Wavenumbers are with the slab held still, so by the reduced mass the stretch of a bond to one of its atoms is too low, by up to about half where that atom is much the lighter. Reactants and products are each at their lowest found, and apart, from runs that aren't among those timed here. Atoms count as bonded within 1.22 times the sum of their covalent radii plus 0.1 Å, and hollows of different stacking aren't told apart.", "search": "The learned potential PET-MAD began 18 scans and 40 guesses with the bonds half made, and refined the lowest, which it also tried at 24 other places. Another learned potential climbed from 32 copies of the lowest tops. DFT tried 2 of the lowest paths, and a lower one may exist. Moves between sites and conformers are taken to be faster than the step. One calculator jumped between all these structures, which is the likely cause of any warning on its trajectory's energy.", "known_errors": ["Against 15 barriers of small molecules on Ru, Rh, Ir and NiAl, derived from measurements (three are those of functionals that match molecular beams, one of them RPBE), the mean absolute error was 0.41 eV (46% of the mean size) in rev-vdW-DF2, 0.50 (55%) in r²SCAN+rVV10, 0.35 (39%) in optB88-vdW and 0.16 (18%) in RPBE. On average rev-vdW-DF2 put the 7 from the gas 0.56 eV (77%) too low, the 5 splittings on the surface 0.29 eV (31%) too low and the 3 recombinations 0.28 eV (22%) too high. In rev-vdW-DF2, 29 differences between them of over 0.2 eV (0.87 on average) were 58% off, and 86% had the right sign. So rev-vdW-DF2 missed our pass mark (0.2 eV and 25%, with differences under 50% off and 85% right in sign). RPBE met it. Trends between faces are barely tested. No measured case had a halogen, a precursor or a large ligand, or was on Mo or a silicide.", "In all 26 whole reactions that were checked against tabulated enthalpies (of metal halides, carbonyls and RuO₄), all four methods put the way from the gaseous precursor to the film too far uphill, by a mean 1.6 to 1.9 eV a molecule (47% to 57% of the mean size). Their spread doesn't show this error, and how it's shared among the steps is unknown.", "A random 162 steps were searched again on PET-MAD alone, about three times as hard and from another seed. In rev-vdW-DF2 its top was over 0.1 eV lower (about 14% of a typical barrier) in 24, and that much higher in 11. Only 10 of the lower ones were converged saddles that lead to the products, and those were at most 0.5 eV lower.", "As a test of the program alone, VASP made r²SCAN+rVV10 single points on the same structures for 1099 steps of smaller fragments without spin. Its barriers differed from our DFT code's by a mean 0.004 eV (0.6% of their mean size), and by at most 0.03."], "outcome": "The top is a saddle that was converged on DFT's forces, with a negative curvature along its mode. DFT relaxations from its two sides gave the structures before and after it. Those could stop at 0.05 eV/Å, so either may be a shelf and no true minimum.", "rates": {"about": "By transition-state theory, at kT/h over the highest in free energy of the top and the two sides, with no tunnelling, diffusion or count of equivalent paths. Where two fragments meet, a constant is per site, and is to be multiplied by both coverages. The adsorbate's atoms vibrate harmonically on a rigid slab, with imaginary modes and those under 50 cm⁻¹ raised to that, which understates the entropy of what is loosely bound.", "°C": [200, 300, 400], "backward": {"rev-vdW-DF2_zero_point_change_to_the_top_eV": -0.04, "rev-vdW-DF2_prefactor_over_the_top_at_300_°C_per_s": "7.4e+12", "log10_rate_constant_per_s": {"rev-vdW-DF2": [8.3, 9.2, 9.8], "r²SCAN+rVV10": [7.1, 8.1, 8.9], "optB88-vdW": [8.3, 9.2, 9.8], "RPBE": [7.2, 8.2, 9.0], "range": [1.2, 1.1, 0.9], "range_without_RPBE": [1.2, 1.1, 0.9]}}}, "in_rev-vdW-DF2": {"apart": {"Co(PF3)3*": "Co to 2 Al", "H*": "H to 2 Co"}, "along_the_path": {"before": {"eV_against_the_top_on_the_structures_mesh": -0.15, "parting_Co1–H14_Å": 1.68, "bonded": "Co to 2 Al and 1 Co; P to 1 Co; H to 1 Co"}, "top": {"eV_against_the_top_on_the_structures_mesh": 0.0, "parting_Co1–H14_Å": 2.33, "bonded": "Co to 2 Al and 1 Co; P to 1 Co; H to 1 Co"}, "after": {"eV_against_the_top_on_the_structures_mesh": -0.1, "parting_Co1–H14_Å": 3.15, "bonded": "Co to 2 Al and 1 Co; P to 1 Co; H to 1 Co"}}, "at_the_top": {"bonds_to_the_slab_Å": {"Co1–Al(s)": [2.41, 2.42], "Co1–Co(s)": [2.69], "P7–Co(s)": [2.32], "H14–Co(s)": [1.51]}, "own_bonds_Å": {"Co1–P3": 2.09, "F2–P3": 1.59, "P3–F4": 1.59, "P3–F5": 1.58, "Co1–P7": 2.14, "F6–P7": 1.65, "P7–F8": 1.64, "P7–F9": 1.64, "Co1–P11": 2.09, "F10–P11": 1.59, "P11–F12": 1.59, "P11–F13": 1.58}, "bader_charge_e": -1.29, "bader_charges_e": {"Co1": -0.52, "F2": -0.81, "P3": 2.31, "F4": -0.81, "F5": -0.78, "F6": -0.83, "P7": 2.04, "F8": -0.78, "F9": -0.82, "F10": -0.81, "P11": 2.31, "F12": -0.81, "F13": -0.78}, "work_function_eV": {"clean": 5.01, "with_it": 5.48}, "d_band_centre_of_the_bonded_atoms_when_clean_eV": -0.72, "largest_move_of_a_slab_atom_Å": 0.15, "wavenumbers_cm-1": "455i 14i 31 36 41 43 50 69 81 82 100 119 137 186 187 193 202 214 214 282 310 319 334 339 357 366 374 390 407 486 488 497 629 664 686 772 785 792 801 812 858 1808", "structure_Å": "Co1 0.00 0.00 1.83; F2 -2.12 -2.03 3.10; P3 -1.63 -0.52 3.02; F4 -3.06 0.14 2.80; F5 -1.55 -0.27 4.57; F6 0.80 -3.30 2.39; P7 1.21 -1.71 2.26; F8 1.14 -1.62 3.89; F9 2.85 -1.84 2.40; F10 2.62 1.34 3.10; P11 1.04 1.36 3.03; F12 0.86 2.93 2.83; F13 0.78 1.35 4.58; H14 -1.32 1.86 1.35; Al(s) 1.16 0.91 -0.09; Al(s) -1.23 -0.79 -0.09; Co(s) 1.11 -1.57 -0.05; Co(s) -1.17 1.67 -0.14"}}, "notes": ["CoH(PF3)3* has no energy, as it relaxed to CoH(PF2)(PF3)2* + F*.", "Whatever has over nine atoms other than H is in a wider cell than the rest. Each energy is taken against its own cell's clean slab."], "doubts": ["Some of these results are doubtful; see the notes after them."], "notes_on_the_results": {"doubts": ["The top had the program's warning on its electronic state: unconfirmed state."]}, "run_times": ["a search for a fragment's poses with the learned potential PET-MAD (126 atoms): 1,275 s on 16 vCPUs (AMD EPYC).", "a search for a step's saddles with the learned potential PET-MAD (126 atoms): 1,537 s on 16 vCPUs (AMD EPYC).", "rev-vdW-DF2 search for a saddle and its ends in our DFT code, with the learned potential PET-MAD choosing the steps, 2 runs (126 atoms): 994 to 5,438 s each on 16 vCPUs (AMD EPYC).", "rev-vdW-DF2 relaxation of a slab in our DFT code (112 atoms): 90 s on 16 vCPUs (AMD EPYC).", "rev-vdW-DF2 single point on a slab in our DFT code, with a search for lower electronic states, 3 runs (112 to 126 atoms): 39 to 1,454 s each on 16 vCPUs (AMD EPYC).", "r²SCAN+rVV10 single point on a slab in our DFT code, with a search for lower electronic states, 2 runs (112 to 126 atoms): 202 to 229 s each on 16 vCPUs (AMD EPYC).", "optB88-vdW single point on a slab in our DFT code, with a search for lower electronic states, 2 runs (112 to 126 atoms): 52 to 59 s each on 16 vCPUs (AMD EPYC).", "RPBE single point on a slab in our DFT code, with a search for lower electronic states, 2 runs (112 to 126 atoms): 34 to 37 s each on 16 vCPUs (AMD EPYC).", "searches for saddles and their ends with a learned potential, and not DFT (126 atoms): 24 s on one shared H100.", "rev-vdW-DF2 force constants of an adsorbate by finite differences in our DFT code, 3 runs (126 atoms): 1,092 to 3,315 s each on 16 vCPUs (AMD EPYC, Intel Xeon)."]}